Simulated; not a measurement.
{"formula": "In8Sn", "space_group": "I4/mmm", "property": "Mössbauer parameters", "of": {"nucleus": "119Sn"}, "method": {"name": "r²SCAN", "program": "dft", "known_error": "In our tests its isomer shifts missed 27 measured ones by 0.12 mm/s on average, and its splittings were typically a quarter off, and too large for tin(II)."}, "notes": ["The parameters are for atoms at rest. Velocities are for the γ ray of 23.87 keV. The splitting has the sign of eQVzz, for the excited level's tabulated quadrupole moment Q of −132 mb (Stone, IAEA, INDC(NDS)-0833, 2021).", "The isomer shift is against CaSnO₃ or SnO₂, from the density at the nucleus by a straight line that is fitted to the measured shifts of 27 sites. How well it ranks similar crystals hasn't been tested.", "Spin–orbit coupling is left out, which can move the gradients at and beside In and Sn. In our tests it moved some heavy elements' by next to nothing, and Bi's in Bi₂Se₃ by over half.", "The remaining notes are on the crystal's structure and ground state.", "r²SCAN puts grey tin, the reference for Sn, about 0.1 eV per atom too far below white tin, the metal (against the real difference in Mehl et al., arXiv:2010.07168). So a metal's formation energy can be about 0.1 eV too high for each Sn atom, as our fit to measured intermetallics also finds, with a wide scatter. That changes its energy above the hull only where elemental Sn is a competing phase."], "values": {"sites": {"Sn": {"isomer_shift_mm_per_s": 2.79, "quadrupole_splitting_mm_per_s": -0.51, "Vzz_1e21_V_per_m2": 6.1, "asymmetry": 0, "Vzz_axis": "along c"}}}, "structure": {"cell": {"a": 9.531, "c": 5.231}, "sites": [["In", "8h", 0.3337, 0.3337, 0], ["In", "8i", 0.3329, 0, 0], ["Sn", "2a", 0, 0, 0]], "relaxed_in": "r²SCAN", "starting_structure": "a calculated one from the Alexandria database"}, "ground_state": {"method": "r²SCAN", "program": "dft", "energy_above_hull_meV_per_atom": 19, "magnetic_order": "none"}, "notes_on_the_results": {"notes": ["By Löwdin's projections, Sn's valence shell holds 1.56 s and 2.29 p electrons, of which the p orbital along the axis of Vzz holds 0.71 electrons, and the two across it 0.79 each on average. These counts move charge from anions to cations, so they compare only between sites with like neighbours, and to about 0.03 electron. In our tests an imbalance of under 0.2 electron followed the gradient poorly. In a few test crystals an s electron was worth about +3.6 mm/s of shift, and a p electron −0.4."]}, "run_times": {"this_property": ["r²SCAN single point with electric field gradients (9 atoms, 2,048 k-points): 15 s on 16 vCPUs (AMD EPYC).", "r²SCAN single point with electric field gradients (9 atoms, 768 k-points): 27 s on 4 vCPUs (AMD EPYC).", "r²SCAN single point (9 atoms, 360 k-points): 20 s on 4 vCPUs (AMD EPYC).", "Together these used 7.1 vCPU-minutes."]}}